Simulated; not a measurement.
{"formula": "Sc2VInN", "space_group": "P4/mmm", "property": "electric field gradients and quadrupole couplings", "method": {"name": "r²SCAN", "program": "dft", "known_error": "In our tests on 74 crystals, none a known magnet or with a U, 83 quadrupole couplings lay typically 10% from the measured ones, but small ones can be far off, and in four salts with nearly degenerate d orbitals Fe's Mössbauer splittings were mostly 1.6 to 3 times too large."}, "notes": ["The gradients are for atoms at rest. Vzz is the tensor's principal value of largest size. A coupling is the size of eQVzz/h, for the isotope's tabulated quadrupole moment Q (Stone, IAEA, INDC(NDS)-0833, 2021).", "Spin–orbit coupling is left out, which can move the gradients at and beside In. In our tests it moved some heavy elements' by next to nothing, and Bi's in Bi₂Se₃ by over half.", "The gradients are those of the magnetic state, whose order, uneven filling of the orbitals or slight distortion can give a site a gradient or an asymmetry that the structure's symmetry forbids. Where it makes a site's atoms differ, the largest is given. An NQR line leaves out the hyperfine field of that order, which would split it.", "The remaining notes are on the crystal's structure and ground state.", "r²SCAN can give a metal moments that are too large, or that the real one lacks, and can choose the wrong order."], "caution": "Some of these results are doubtful; see the notes after them.", "structure": {"cell": {"a": 4.432, "c": 4.167}, "sites": [["Sc", "2e", 0, 0.5, 0.5], ["V", "1a", 0, 0, 0], ["In", "1c", 0.5, 0.5, 0], ["N", "1b", 0, 0, 0.5]], "relaxed_in": "r²SCAN", "starting_structure": "a calculated one from the Alexandria database"}, "values": {"sites": {"Sc": {"Vzz_1e21_V_per_m2": -6.74, "asymmetry": 0.22, "isotope": "45Sc", "quadrupole_coupling_size_MHz": 35.8, "highest_NQR_line_MHz": 7.65}, "V": {"Vzz_1e21_V_per_m2": -9.16, "asymmetry": 0.0, "isotope": "51V", "quadrupole_coupling_size_MHz": 11.5, "highest_NQR_line_MHz": 2.47}, "In": {"Vzz_1e21_V_per_m2": -1.37, "asymmetry": 0.0, "Vzz_axis": "along c", "isotope": "115In", "quadrupole_coupling_size_MHz": 25.5, "highest_NQR_line_MHz": 4.25}, "N": {"Vzz_1e21_V_per_m2": 0.43, "asymmetry": 0.0, "isotope": "14N", "quadrupole_coupling_size_MHz": 0.215, "highest_NQR_line_MHz": 0.161}}}, "ground_state": {"method": "r²SCAN", "program": "dft", "energy_above_hull_meV_per_atom": 38, "magnetic_order": "antiferromagnetic"}, "notes_on_the_results": {"notes": ["By Löwdin's projections, In's p orbital along the axis of Vzz holds 0.97 electrons, and the two across it 0.99 each on average. These counts move charge from anions to cations, so they compare only between sites with like neighbours, and to about 0.03 electron. In our tests an imbalance of under 0.2 electron followed the gradient poorly.", "At Sc, V and N, a coarser mesh of k-points may change the gradient by up to a quarter, or by 0.04 × 10²¹ V/m² where it is small."]}, "run_times": {"this_property": ["r²SCAN single point with electric field gradients, 2 runs (10 atoms, spin-polarised): 20 s (1,152 k-points) and 29 s (2,366 k-points) on 16 vCPUs.", "r²SCAN single point (10 atoms, 512 k-points, spin-polarised): 58 s on 4 vCPUs (Intel Xeon).", "Together these used 17 vCPU-minutes."]}}